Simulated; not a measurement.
{"series": "Crystals in Pbam with 2+4+4 Rh and 2+4 X in the primitive cell: Hall coefficients", "what_changes": "the element X, and at times its site or the structure's type", "about": "These values are gathered from the members' own records, and the series may have further members that aren't given here. A pair of members is compared in the methods that have both. The methods disagree on it if two put it in opposite orders, each by more than any stated margin, and it's otherwise too close to tell if one is within that margin. Signs are counted likewise. A percentage is null where the mean size is within the margin. Agreement between methods doesn't show that they're right.", "quantities": [{"quantity": "the mean weak-field Hall coefficient at 295 K, for equal mean free paths, in 1e-10 m³/C", "methods_and_checks": ["Plane-wave PAW DFT, on perfect crystals at zero pressure, some of which may really be disordered, or stable only at another pressure or temperature. The main method is r²SCAN. Every method takes the main one's 0 K lattice. The transport is semiclassical, and the scattering isn't calculated: all states are assumed to have equal paths. The mean is a third of the Hall tensor's trace, and is negative for electrons. Our Hall coefficients missed their lab check, which was fixed beforehand for equal paths. In 15 nonmagnetic compounds at room temperature, two of them silicides and none an aluminide, the main method's differed from the measured ones by a median 59%, with one sign wrong, and 5 of 14 elements' signs were wrong too. For equal times the compounds' differed by 57%, with no sign wrong. With the phonons' own scattering they differed by 39%, with no sign wrong, in the 14 that gave a value. Most of the measurements are of films or were read off figures, and three doubtful ones were left out. Other studies of three of our worst misses, which we looked for only afterwards, differ from those used by up to tenfold and lie nearer to ours, so these figures may overstate our errors up to twofold."], "members": [{"member": "Rh5Si3 (Pbam)", "note": "In HSE06 the program warned of a possible lower state, with a gap or unpaired spins, though true metals can get that warning too. None was searched for.", "r²SCAN": 1.78, "PBEsol": 1.71, "LAK": 1.76, "HSE06": 1.47, "r²SCAN with spin–orbit coupling": 2.24}, {"member": "Ti3Rh5 (Pbam)", "note": "In HSE06 the program warned of a possible lower state, with a gap or unpaired spins, though true metals can get that warning too. None was searched for.", "r²SCAN": 3.4, "PBEsol": 3.2, "LAK": 3.72, "HSE06": 4.66, "r²SCAN with spin–orbit coupling": 3.24}, {"member": "Rh5Ge3 (Pbam)", "note": "In HSE06 the program warned of a possible lower state, with a gap or unpaired spins, though true metals can get that warning too. None was searched for. For a field along at least one axis, the Hall coefficient's sign depends on the scattering. In r²SCAN its bands' parts of the mean Hall coefficient for equal paths nearly cancel, so unequal scattering could change even its sign.", "r²SCAN": 1.08, "PBEsol": 1.12, "LAK": 0.871, "HSE06": 0.729, "r²SCAN with spin–orbit coupling": 1.43}], "agreement": {"margin": 0.05, "all methods": {"on_each_member's_sign": {"agree": 3, "disagree": 0}, "on_each_pair's_order": {"agree": 3, "disagree": 0}}, "PBEsol against r²SCAN": {"on_each_member's_sign": {"agree": 3, "disagree": 0}, "on_each_pair's_order": {"agree": 3, "disagree": 0}, "mean_difference": -0.0767, "mean_absolute_difference_as_percent_of_the_mean_size": 5.0, "mean_absolute_difference_in_changes_between_members_as_percent_of_their_mean_size": 10.3}, "LAK against r²SCAN": {"on_each_member's_sign": {"agree": 3, "disagree": 0}, "on_each_pair's_order": {"agree": 3, "disagree": 0}, "mean_difference": 0.0303, "mean_absolute_difference_as_percent_of_the_mean_size": 8.8, "mean_absolute_difference_in_changes_between_members_as_percent_of_their_mean_size": 22.8}, "HSE06 against r²SCAN": {"on_each_member's_sign": {"agree": 3, "disagree": 0}, "on_each_pair's_order": {"agree": 3, "disagree": 0}, "mean_difference": 0.2, "mean_absolute_difference_as_percent_of_the_mean_size": 30.7, "mean_absolute_difference_in_changes_between_members_as_percent_of_their_mean_size": 69.4}, "r²SCAN with spin–orbit coupling against r²SCAN": {"on_each_member's_sign": {"agree": 3, "disagree": 0}, "on_each_pair's_order": {"agree": 3, "disagree": 0}, "mean_difference": 0.217, "mean_absolute_difference_as_percent_of_the_mean_size": 15.5, "mean_absolute_difference_in_changes_between_members_as_percent_of_their_mean_size": 26.7}}}, {"quantity": "the mean weak-field Hall coefficient at 295 K, for equal relaxation times, in 1e-10 m³/C", "methods_and_checks": ["Plane-wave PAW DFT, on perfect crystals at zero pressure, some of which may really be disordered, or stable only at another pressure or temperature. The main method is r²SCAN. Every method takes the main one's 0 K lattice. The transport is semiclassical, and the scattering isn't calculated: all states are assumed to have equal times. The mean is a third of the Hall tensor's trace, and is negative for electrons. Our Hall coefficients missed their lab check, which was fixed beforehand for equal paths. In 15 nonmagnetic compounds at room temperature, two of them silicides and none an aluminide, the main method's differed from the measured ones by a median 59%, with one sign wrong, and 5 of 14 elements' signs were wrong too. For equal times the compounds' differed by 57%, with no sign wrong. With the phonons' own scattering they differed by 39%, with no sign wrong, in the 14 that gave a value. Most of the measurements are of films or were read off figures, and three doubtful ones were left out. Other studies of three of our worst misses, which we looked for only afterwards, differ from those used by up to tenfold and lie nearer to ours, so these figures may overstate our errors up to twofold."], "members": [{"member": "Rh5Si3 (Pbam)", "note": "In HSE06 the program warned of a possible lower state, with a gap or unpaired spins, though true metals can get that warning too. None was searched for.", "r²SCAN": 1.0, "PBEsol": 0.803, "LAK": 1.1, "HSE06": 1.02, "r²SCAN with spin–orbit coupling": 0.868}, {"member": "Ti3Rh5 (Pbam)", "note": "In HSE06 the program warned of a possible lower state, with a gap or unpaired spins, though true metals can get that warning too. None was searched for.", "r²SCAN": 4.61, "PBEsol": 4.62, "LAK": 4.43, "HSE06": 4.5, "r²SCAN with spin–orbit coupling": 4.79}, {"member": "Rh5Ge3 (Pbam)", "note": "In HSE06 the program warned of a possible lower state, with a gap or unpaired spins, though true metals can get that warning too. None was searched for. For a field along at least one axis, the Hall coefficient's sign depends on the scattering. In r²SCAN its bands' parts of the mean Hall coefficient for equal paths nearly cancel, so unequal scattering could change even its sign.", "r²SCAN": 0.56, "PBEsol": 0.5, "LAK": 0.427, "HSE06": 1.28, "r²SCAN with spin–orbit coupling": 0.721}], "agreement": {"margin": 0.05, "all methods": {"on_each_member's_sign": {"agree": 3, "disagree": 0}, "on_each_pair's_order": {"agree": 2, "disagree": 1}}, "PBEsol against r²SCAN": {"on_each_member's_sign": {"agree": 3, "disagree": 0}, "on_each_pair's_order": {"agree": 3, "disagree": 0}, "mean_difference": -0.0823, "mean_absolute_difference_as_percent_of_the_mean_size": 4.3, "mean_absolute_difference_in_changes_between_members_as_percent_of_their_mean_size": 5.1}, "LAK against r²SCAN": {"on_each_member's_sign": {"agree": 3, "disagree": 0}, "on_each_pair's_order": {"agree": 3, "disagree": 0}, "mean_difference": -0.071, "mean_absolute_difference_as_percent_of_the_mean_size": 6.7, "mean_absolute_difference_in_changes_between_members_as_percent_of_their_mean_size": 6.9}, "HSE06 against r²SCAN": {"on_each_member's_sign": {"agree": 3, "disagree": 0}, "on_each_pair's_order": {"agree": 2, "disagree": 1}, "mean_difference": 0.21, "mean_absolute_difference_as_percent_of_the_mean_size": 13.8, "mean_absolute_difference_in_changes_between_members_as_percent_of_their_mean_size": 20.5}, "r²SCAN with spin–orbit coupling against r²SCAN": {"on_each_member's_sign": {"agree": 3, "disagree": 0}, "on_each_pair's_order": {"agree": 3, "disagree": 0}, "mean_difference": 0.0697, "mean_absolute_difference_as_percent_of_the_mean_size": 7.7, "mean_absolute_difference_in_changes_between_members_as_percent_of_their_mean_size": 7.7}}}, {"quantity": "the transverse magnetoresistance at 295 K, in 10 T and for a path of 10 nm, in %", "methods_and_checks": ["Plane-wave PAW DFT, on perfect crystals at zero pressure, some of which may really be disordered, or stable only at another pressure or temperature. The main method is r²SCAN. Every method takes the main one's 0 K lattice. The transport is semiclassical, and the scattering isn't calculated: all states are assumed to have equal paths. It's a mean over three axes at right angles, and has no lab check."], "members": [{"member": "Rh5Si3 (Pbam)", "note": "In HSE06 the program warned of a possible lower state, with a gap or unpaired spins, though true metals can get that warning too. None was searched for.", "r²SCAN": 2.8, "PBEsol": 2.8, "LAK": 2.8, "HSE06": 2.8, "r²SCAN with spin–orbit coupling": 2.5}, {"member": "Ti3Rh5 (Pbam)", "note": "In HSE06 the program warned of a possible lower state, with a gap or unpaired spins, though true metals can get that warning too. None was searched for.", "r²SCAN": 2.1, "PBEsol": 2.2, "LAK": 2.1, "HSE06": 2.1, "r²SCAN with spin–orbit coupling": 2.4}, {"member": "Rh5Ge3 (Pbam)", "note": "In HSE06 the program warned of a possible lower state, with a gap or unpaired spins, though true metals can get that warning too. None was searched for.", "r²SCAN": 2.8, "PBEsol": 2.7, "LAK": 2.7, "HSE06": 2.7, "r²SCAN with spin–orbit coupling": 2.2}], "agreement": {"margin": 0.01, "all methods": {"on_each_member's_sign": {"agree": 3, "disagree": 0}, "on_each_pair's_order": {"agree": 1, "disagree": 1, "too_close_to_tell": 1}}, "PBEsol against r²SCAN": {"on_each_member's_sign": {"agree": 3, "disagree": 0}, "on_each_pair's_order": {"agree": 2, "disagree": 0, "too_close_to_tell": 1}, "mean_difference": 0.0, "mean_absolute_difference_as_percent_of_the_mean_size": 2.6, "mean_absolute_difference_in_changes_between_members_as_percent_of_their_mean_size": 28.6}, "LAK against r²SCAN": {"on_each_member's_sign": {"agree": 3, "disagree": 0}, "on_each_pair's_order": {"agree": 2, "disagree": 0, "too_close_to_tell": 1}, "mean_difference": -0.0333, "mean_absolute_difference_as_percent_of_the_mean_size": 1.3, "mean_absolute_difference_in_changes_between_members_as_percent_of_their_mean_size": 14.3}, "HSE06 against r²SCAN": {"on_each_member's_sign": {"agree": 3, "disagree": 0}, "on_each_pair's_order": {"agree": 2, "disagree": 0, "too_close_to_tell": 1}, "mean_difference": -0.0333, "mean_absolute_difference_as_percent_of_the_mean_size": 1.3, "mean_absolute_difference_in_changes_between_members_as_percent_of_their_mean_size": 14.3}, "r²SCAN with spin–orbit coupling against r²SCAN": {"on_each_member's_sign": {"agree": 3, "disagree": 0}, "on_each_pair's_order": {"agree": 1, "disagree": 1, "too_close_to_tell": 1}, "mean_difference": -0.2, "mean_absolute_difference_as_percent_of_the_mean_size": 15.6, "mean_absolute_difference_in_changes_between_members_as_percent_of_their_mean_size": 128.6}}}]}